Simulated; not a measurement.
{"formula": "EuI2", "space_group": "P2_1/c", "property": "a calculation that gave no result", "of": {"calculation": "magnetocrystalline anisotropy", "settings": {"functional": "r2SCAN", "self-consistent": true}}, "method": {"name": "magnetocrystalline anisotropy, for the crystal as relaxed in r²SCAN+rVV10", "program": "dft"}, "notes": ["The remaining notes are on the crystal's structure and ground state.", "r²SCAN can make the volume of a compound of divalent Eu 5% too small.", "r²SCAN puts europium's filled 4f states too high, so the real gap may be much wider than r²SCAN's.", "With spin–orbit coupling a gap in r²SCAN+rVV10 is usually too narrow, so it needn't be nearer the real one than the gap without.", "r²SCAN+rVV10 can choose the wrong magnetic order, or give one to a crystal that really has none."], "structure": {"cell": {"a": 7.501, "b": 8.219, "c": 7.823, "beta": 97.83}, "sites": [["Eu", "4e", 0.2106, 0.055, 0.3079], ["I", "4e", 0.0816, 0.7266, 0.5033], ["I", "4e", 0.4008, 0.1072, 0.7172]], "relaxed_in": "r²SCAN+rVV10", "starting_structure": "a measured one from the Crystallography Open Database"}, "ground_state": {"method": "r²SCAN+rVV10", "program": "dft", "energy_above_hull_meV_per_atom": 0, "magnetic_order": "ferromagnetic"}, "notes_on_the_results": {"notes": ["The anisotropy is not settled, since the spins' response to spin–orbit coupling comes out unstable. An unstable response may be the method's fault, or the calculated collinear order may be no minimum."]}, "run_times": {"this_calculation": ["r²SCAN single point with force-theorem magnetic anisotropy, stopped by an error, 3 runs (12 atoms, 3×3×3 k-mesh, spin-polarised): 42 s to 2.5 min each on 16 vCPUs, summing to 4.4 min."]}}